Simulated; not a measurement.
{"title": "C₃H₈(g) → CH(CH₃)₂* + H*, at two bonded surface atoms (bare Si and bare C) on otherwise H-covered 4H-SiC(11-20)", "sort": "dissociative adsorption", "process": "epitaxy on 4H-SiC from the vapour, or its doping, pretreatment or contamination", "equation": "C₃H₈(g) → CH(CH₃)₂* + H*", "surface": "H-covered 4H-SiC(11-20): the unreconstructed a-plane. Each dangling bond bears H, except at the reacting site. The site is two bonded surface atoms (Si and C), which are bare. What it costs to uncover a site isn't counted. In the equation, * marks a group on the surface.", "molecules": ["propane"], "series": [{"series": "dissociative adsorption, as the face changes (reaction: C₃H₈(g) → CH(CH₃)₂* + H*; crystal: 4H-SiC; cover of the other sites: H)", "what_changes": "the face", "here": "(11-20), at two bonded surface atoms (bare Si and bare C)"}, {"series": "dissociative adsorption, as the reaction changes (crystal: 4H-SiC; face: (11-20); cover of the other sites: H; at two bonded surface atoms (bare Si and bare C))", "what_changes": "the reaction", "here": "C₃H₈(g) → CH(CH₃)₂* + H*"}], "method": {"slab": "The slab has 5 atomic layers, and was built at the bulk's r²SCAN+rVV10 lattice constants. Its lowest layer is held, as is the underside's ending of H. The top's reconstruction and cover were chosen, and weren't tested against others. For this record DFT relaxed all but the 32 held atoms of the slab's 110 (Si₄₀C₄₀H₃₀), in a periodic cell of 10.65 by 10.07 Å at 90° (1.07 nm²) that is 25 Å high.", "dft": "Plane-wave PAW DFT in our DFT code, with a cutoff of 510 eV (around which the plane waves fade out), a 2×2 mesh of k-points shifted from Γ by 0.5 and 0.5 of a step, Gaussian smearing of 0.02 eV and a dipole correction. Each gas is one molecule in a box, at the same cutoff. Structures were converged on r²SCAN+rVV10's own forces, to 0.03 eV/Å unless a doubt says otherwise, by our optimiser, in which a learned potential only chooses the next point. Each energy is then a single point with a search for lower electronic states, magnetic ones included. The values in HSE06-D3(BJ), rev-vdW-DF2, RPBE and ωB97M-V are such single points on r²SCAN+rVV10's structures, and not those methods' own minima or saddles. RPBE has no dispersion term, so can put a state that dispersion binds, as it does a large adsorbed molecule, far too high.", "search": "Paths were searched with the potential PET-MAD (PET-MAD-S 1.6, learned from r²SCAN without spin), with D3(BJ) added. From 2 choices of reacting atoms it relaxed 105 poses with the bonds half made, tried to climb from 13 of them to saddles, and drove the bonds from 10 other starts, and found 7 paths, repeats included. The choices were of these sorts: CH(CH₃)₂ goes to the Si atom and H to the C atom; CH(CH₃)₂ goes to the C atom and H to the Si atom. 3 of the lowest paths were then tried in DFT. The record gives one that runs downhill from the gas if there is one, and otherwise the lowest, preferring those without side reactions. Each saddle has a negative curvature in DFT, and was followed down on both sides. A lower path, or another reaction altogether, may exist. Any barrier between the gas and the path's start wasn't searched for in DFT.", "zero_point_terms": "They are harmonic, from the vibrations of 13 atoms at and around the reacting bonds, with all the others held. Each is for r²SCAN+rVV10's own states, and needn't suit a method whose value is between others. None is given for a value whose free molecule isn't wholly among those atoms.", "warnings": "The optimiser's points go through the program's interface for dynamics, which can warn of a trajectory's energy whenever the search jumps to an unrelated structure. A real change of electronic state at a given structure shows against its single point, and is then listed as a doubt."}, "known_errors": ["This sort of step missed our check against measurements. Against 3 measured activation energies of hydrides' and HCl's sticking on Si(001) and Ge(001), with zero-point terms added and the lowest of our mechanisms for each, r²SCAN+rVV10 was off by 0.33 eV on average (98% of their mean size), and too low in each. On the same structures the error was 0.26 eV (77%) in HSE06-D3(BJ), 0.21 eV (62%) in rev-vdW-DF2, 0.19 eV (57%) in RPBE. An apparent activation energy of sticking is only a rough measure of the saddle's energy from the gas.", "In 94 random steps of this kind, a second search with two to four times the tries found a path more than 0.1 eV lower, or one with no barrier, in 6, where barriers averaged 1.0 eV. Six slower ones hadn't ended, and neither search can find a mechanism that wasn't among its routes.", "On our structures, mostly of non-metals, VASP's single points repeated 133 of r²SCAN+rVV10's barriers to 0.008 eV on average (1% of their mean size), and 159 reaction energies to 0.012 eV (1%). A finer k-mesh moved such values by under 0.01 eV on average (under 1%), and by 0.17 eV at most.", "Energies are electronic ones, extrapolated to no smearing, with no zero-point, thermal or entropy terms and no spin–orbit coupling. They hold for this slab and coverage, and the slab's size wasn't varied for this case."], "doubts": ["Some of these results are doubtful; see the notes after them."], "reacting_bonds": {"site_and_mechanism": "CH(CH₃)₂ goes to the Si atom and H to the C atom", "bonds_to_form": ["C111–Si9", "H120–C8"], "bonds_to_break": ["C111–H120"]}, "outcome": "One saddle was found on the path.", "values": [{"quantity": "barrier", "definition": "The energy of the saddle less that of the path's start.", "eV": {"r²SCAN+rVV10": 1.35, "HSE06-D3(BJ)": 1.32, "rev-vdW-DF2": 1.36, "RPBE": 1.56, "ωB97M-V": 1.51}, "agreement": "The slab's 4 methods with dispersion span 0.19 eV, or 14% of r²SCAN+rVV10's value.", "zero_point_term_to_add_eV": {"r²SCAN+rVV10": -0.13}}, {"quantity": "saddle's energy from the gas", "definition": "The energy of the saddle less that of the reactants apart. It's negative where the saddle lies below the gas's level.", "eV": {"r²SCAN+rVV10": 0.92, "HSE06-D3(BJ)": 0.83, "rev-vdW-DF2": 0.97, "RPBE": 1.81, "ωB97M-V": 1.01}, "agreement": "The slab's 4 methods with dispersion agree on the sign, and span 0.18 eV, or 20% of r²SCAN+rVV10's value. RPBE, without dispersion, has the same sign as r²SCAN+rVV10."}, {"quantity": "reverse barrier", "definition": "The energy of the saddle less that of the path's end.", "eV": {"r²SCAN+rVV10": 3.31, "HSE06-D3(BJ)": 3.37, "rev-vdW-DF2": 3.21, "RPBE": 3.08, "ωB97M-V": 3.57}, "agreement": "The slab's 4 methods with dispersion span 0.36 eV, or 11% of r²SCAN+rVV10's value.", "zero_point_term_to_add_eV": {"r²SCAN+rVV10": -0.14}}, {"quantity": "largest rise", "definition": "Each method's own largest rise from one state to a later one, between the reactants and the products, among the states that it calculated. In r²SCAN+rVV10 it's from the path's start to the saddle.", "eV": {"r²SCAN+rVV10": 1.35, "HSE06-D3(BJ)": 1.32, "rev-vdW-DF2": 1.36, "RPBE": 1.81, "ωB97M-V": 1.51}, "agreement": "The slab's 4 methods with dispersion span 0.19 eV, or 14% of r²SCAN+rVV10's value.", "zero_point_term_to_add_eV": {"r²SCAN+rVV10": -0.13}}, {"quantity": "adsorption energy", "definition": "The energy of the path's start less that of the reactants apart. It's negative where the gas binds, before it reacts. Only places near the reacting sites were searched.", "eV": {"r²SCAN+rVV10": -0.42, "HSE06-D3(BJ)": -0.49, "rev-vdW-DF2": -0.4, "RPBE": 0.25, "ωB97M-V": -0.49}, "agreement": "The slab's 4 methods with dispersion agree on the sign, and span 0.09 eV, or 21% of r²SCAN+rVV10's value. RPBE, without dispersion, has the opposite sign to r²SCAN+rVV10."}, {"quantity": "reaction energy", "definition": "The energy of the path's end less that of the reactants apart. It's negative where the step releases energy. The product is the minimum in which this path ends, and may not be the lowest.", "eV": {"r²SCAN+rVV10": -2.39, "HSE06-D3(BJ)": -2.54, "rev-vdW-DF2": -2.24, "RPBE": -1.27, "ωB97M-V": -2.56}, "agreement": "The slab's 4 methods with dispersion agree on the sign, and span 0.32 eV, or 13% of r²SCAN+rVV10's value. RPBE, without dispersion, has the same sign as r²SCAN+rVV10."}, {"quantity": "reaction energy to the lowest product found", "definition": "The same equation's energy, to the lowest product of a separate search over sites and conformers, which a learned potential proposed and DFT relaxed. No path to that product was calculated. This case's series take this value. Its route or site, before it relaxed: CH(CH₃)₂ goes to the Si atom and H to the C atom. In it C8 is bonded to H120, Si6, Si9 and Si26; Si9 is bonded to C8, C11, C23 and C111; C111 is bonded to H121, C112, C116 and Si9; H120 is bonded to C8.", "eV": {"r²SCAN+rVV10": -2.46, "HSE06-D3(BJ)": -2.59, "rev-vdW-DF2": -2.3, "RPBE": -1.31, "ωB97M-V": -2.64}, "agreement": "The slab's 4 methods with dispersion agree on the sign, and span 0.34 eV, or 14% of r²SCAN+rVV10's value. RPBE, without dispersion, has the same sign as r²SCAN+rVV10."}], "rate_constants": {"about": "log₁₀ of rates in s⁻¹ over one saddle at one site, by harmonic transition-state theory. Each takes its method's energies, and r²SCAN+rVV10's quantum vibrations of the atoms that the zero-point terms cover, with those under 50 cm⁻¹ raised to that. The spread is that of the methods with dispersion. It isn't the whole error, since tunnelling, other paths, anharmonic motion and the other atoms' entropy are left out. None is given where a barrier is too low for the theory, or from a molecule that the method binds by under 3kT. They haven't been checked against measurements, and aren't rates of growth or etching.", "tables": [{"of": "From the path's start over the saddle. The molecule can desorb instead, so this doesn't rank gases by how readily they react.", "rates": [{"celsius": 1100, "log10_per_second": {"r²SCAN+rVV10": 8.6, "HSE06-D3(BJ)": 8.7, "rev-vdW-DF2": 8.5, "RPBE": null, "ωB97M-V": 8.0}, "spread_in_decades": 0.7}, {"celsius": 1350, "log10_per_second": {"r²SCAN+rVV10": 9.3, "HSE06-D3(BJ)": 9.4, "rev-vdW-DF2": null, "RPBE": null, "ωB97M-V": 8.8}}, {"celsius": 1600, "log10_per_second": {"r²SCAN+rVV10": null, "HSE06-D3(BJ)": 9.9, "rev-vdW-DF2": null, "RPBE": null, "ωB97M-V": 9.4}}]}, {"of": "Backwards from the path's end over the saddle.", "rates": [{"celsius": 1100, "log10_per_second": {"r²SCAN+rVV10": 1.8, "HSE06-D3(BJ)": 1.6, "rev-vdW-DF2": 2.2, "RPBE": 2.6, "ωB97M-V": 0.8}, "spread_in_decades": 1.4}, {"celsius": 1350, "log10_per_second": {"r²SCAN+rVV10": 3.6, "HSE06-D3(BJ)": 3.4, "rev-vdW-DF2": 3.9, "RPBE": 4.3, "ωB97M-V": 2.8}, "spread_in_decades": 1.1}, {"celsius": 1600, "log10_per_second": {"r²SCAN+rVV10": 5.0, "HSE06-D3(BJ)": 4.8, "rev-vdW-DF2": 5.2, "RPBE": 5.6, "ωB97M-V": 4.3}, "spread_in_decades": 0.9}]}]}, "states": {"about": "All of these are r²SCAN+rVV10's, unless a key names another method. An atom's number is its place in the cell, and a bonded neighbour is any atom within about 1.3 times the sum of the covalent radii, which at a saddle can be a mere contact. Energies count from the surface before the step, with any arriving gas far away. An imaginary wavenumber is from DFT's curvature along a direction that the optimiser's model gave, so its size is a lower limit. Stiff vibrations are the harmonic ones above 1300 cm⁻¹, of the atoms around the reacting bonds alone. A slab's gap and edges are those of the whole thin slab at its k-points, surface states and underside included, so they aren't the material's own. Those points omit Γ, so they can overstate even the slab's gap, and serve only to compare states. Where a molecule has no bound empty level, its LUMO is a state of its box. The dipole is the whole cell's, and is positive where its positive end is on top.", "in_order": [{"state": "the surface before the step", "is": "a minimum", "bonded_neighbours_Å": {"C8": "Si9 1.73, Si6 1.82, Si26 1.84", "Si9": "C8 1.73, C11 1.83, C23 1.83"}, "bader_charges_e": {"C8": -2.76, "Si9": 2.71}, "gap_eV": {"r²SCAN+rVV10": 2.04, "HSE06-D3(BJ)": 2.71}, "band_edges_from_the_vacuum_eV": {"r²SCAN+rVV10": {"highest_filled": -5.06, "lowest_empty": -3.02}, "HSE06-D3(BJ)": {"highest_filled": -5.43, "lowest_empty": -2.73}}, "dipole_e_Å": -0.06}, {"state": "the arriving gas", "is": "a molecule of C₃H₈", "lengths_Å": {"C111–H120": 1.09}, "stiff_vibrations_per_cm": [1319, 1359, 1495, 3012, 3046], "bonded_neighbours_Å": {"C111": "H120 1.09, H121 1.09, C116 1.52, C112 1.52", "H120": "C111 1.09"}, "bader_charges_e": {"C111": 0.09, "H120": -0.03}, "homo_lumo_gap_eV": {"r²SCAN+rVV10": 7.92, "HSE06-D3(BJ)": 8.3}}, {"state": "the path's start", "is": "a minimum", "energy_eV": -0.42, "lengths_Å": {"C111–Si9": 3.15, "H120–C8": 3.18, "C111–H120": 1.12}, "stiff_vibrations_per_cm": [1345, 1436, 2747, 3047], "bonded_neighbours_Å": {"C8": "Si9 1.73, Si6 1.82, Si26 1.84", "Si9": "C8 1.73, C11 1.83, C23 1.83", "C111": "H121 1.09, H120 1.12, C112 1.52, C116 1.52", "H120": "C111 1.12"}, "bader_charges_e": {"C8": -2.77, "Si9": 2.73, "C111": 0.07, "H120": -0.11, "sum over the atoms from the gas": 0.01}, "gap_eV": {"r²SCAN+rVV10": 2.19, "HSE06-D3(BJ)": 2.85}, "dipole_e_Å": 0.12}, {"state": "the saddle", "is": "a saddle", "energy_eV": 0.92, "lengths_Å": {"C111–Si9": 2.3, "H120–C8": 1.59, "C111–H120": 1.36}, "angles_deg": {"H120–C111–Si9": 47, "C111–H120–C8": 153}, "imaginary_wavenumber_per_cm": 1368, "stiff_vibrations_per_cm": [1320, 1741, 3033], "bonded_neighbours_Å": {"C8": "Si9 1.79, Si6 1.82, Si26 1.83", "Si9": "H120 1.69, C8 1.79, C11 1.85, C23 1.87, C111 2.30", "C111": "H121 1.09, H120 1.36, C116 1.52, C112 1.55, Si9 2.30", "H120": "C111 1.36, Si9 1.69"}, "bader_charges_e": {"C8": -2.69, "Si9": 2.81, "C111": -0.37, "H120": 0.15, "sum over the atoms from the gas": -0.15}, "gap_eV": {"r²SCAN+rVV10": 2.84, "HSE06-D3(BJ)": 3.47}, "dipole_e_Å": 0.2}, {"state": "the path's end", "is": "a minimum", "energy_eV": -2.39, "lengths_Å": {"C111–Si9": 1.95, "H120–C8": 1.1, "C111–H120": 3.03}, "stiff_vibrations_per_cm": [3035, 3047], "bonded_neighbours_Å": {"C8": "H120 1.10, Si26 1.86, Si6 1.86, Si9 1.87", "Si9": "C8 1.87, C11 1.88, C23 1.93, C111 1.95", "C111": "H121 1.09, C116 1.53, C112 1.54, Si9 1.95", "H120": "C8 1.10"}, "bader_charges_e": {"C8": -2.21, "Si9": 2.84, "C111": -0.63, "H120": 0.03, "sum over the atoms from the gas": -0.64}, "gap_eV": {"r²SCAN+rVV10": 3.94, "HSE06-D3(BJ)": 4.52}, "dipole_e_Å": 0.1}]}, "structures": {"about": "Positions in Å of the reacting groups and the atoms that hold them, with the vacuum along +z. The slab is periodic in its plane, so two bonded atoms may be printed a cell apart. The minima and saddles are r²SCAN+rVV10's.", "the path's start": "Si6 6.22 2.57 13.34; C8 6.21 4.39 13.33; Si9 4.64 5.10 13.09; C11 4.46 6.92 13.30; C23 3.53 4.39 11.83; Si26 7.11 5.03 11.86; C111 3.70 4.46 16.02; C112 4.54 5.58 16.61; H113 4.79 5.35 17.65; H114 5.48 5.70 16.07; H115 4.00 6.53 16.60; C116 2.37 4.26 16.73; H117 1.78 3.46 16.28; H118 2.53 4.01 17.78; H119 1.77 5.18 16.70; H120 3.49 4.69 14.95; H121 4.28 3.53 16.01", "the saddle": "Si6 6.23 2.57 13.31; C8 6.22 4.39 13.31; Si9 4.57 5.08 13.25; C11 4.46 6.92 13.30; C23 3.52 4.40 11.86; Si26 7.12 5.03 11.85; C111 4.37 4.61 15.49; C112 5.45 4.12 16.49; H113 4.95 3.79 17.41; H114 6.05 3.30 16.11; H115 6.12 4.95 16.74; C116 3.62 5.77 16.14; H117 2.75 6.09 15.57; H118 3.28 5.47 17.13; H119 4.28 6.63 16.27; H120 5.43 4.71 14.65; H121 3.70 3.77 15.31", "the path's end": "Si6 6.22 2.53 13.31; C8 6.21 4.39 13.29; Si9 4.47 5.06 13.47; C11 4.46 6.93 13.33; C23 3.56 4.41 11.89; Si26 7.11 5.04 11.79; C111 3.99 4.61 15.30; C112 5.27 4.57 16.17; H113 4.98 4.39 17.21; H114 5.96 3.78 15.88; H115 5.80 5.52 16.13; C116 3.01 5.52 16.05; H117 2.02 5.58 15.60; H118 2.88 5.15 17.07; H119 3.40 6.54 16.13; H120 6.79 4.72 14.16; H121 3.57 3.60 15.31"}, "notes_on_the_results": {"doubts": ["Another proposed path, which might be lower, came to nothing in DFT. It reacted in another way first."]}, "run_times": ["relaxations with the learned potential PET-MAD and D3(BJ) (110 atoms): 23 s on 8 vCPUs (AMD EPYC).", "search for the step's paths with the learned potential PET-MAD and D3(BJ) (121 atoms): 3,754 s on 16 vCPUs (AMD EPYC).", "r²SCAN+rVV10 relaxation in our DFT code, with the learned potential PET-MAD choosing the steps, 7 runs (110 to 121 atoms): 42 to 81 s each on 16 vCPUs (AMD EPYC, Intel Xeon, Intel Xeon 6975P-C).", "r²SCAN+rVV10 single point in our DFT code, with a search for lower electronic states, 10 runs (110 to 121 atoms): 59 to 211 s each on 16 vCPUs (AMD EPYC, Intel Xeon).", "r²SCAN+rVV10 relaxation of a molecule in our DFT code, with the learned potential PET-MAD choosing the steps (11 atoms): 15 s on 8 vCPUs (AMD EPYC).", "r²SCAN+rVV10 single point of a molecule in our DFT code, with a search for lower electronic states (11 atoms): 20 s on 8 vCPUs (AMD EPYC).", "r²SCAN+rVV10 search for saddles and their ends in our DFT code, with the learned potential PET-MAD choosing the steps (121 atoms): 1,766 s on 16 vCPUs (AMD EPYC).", "search for the lowest product with the learned potential PET-MAD and D3(BJ) (121 atoms): 395 s on 16 vCPUs (AMD EPYC).", "rev-vdW-DF2 single point in our DFT code, with a search for lower electronic states, 2 runs (110 to 121 atoms): 36 to 51 s each on 16 vCPUs (AMD EPYC).", "RPBE single point in our DFT code, with a search for lower electronic states, 2 runs (110 to 121 atoms): 42 to 43 s each on 16 vCPUs (AMD EPYC).", "HSE06-D3(BJ) single point in our DFT code, with a search for lower electronic states (121 atoms): 22 s on one H100.", "ωB97M-V single point in our DFT code, with a search for lower electronic states (121 atoms): 51 s on one H100.", "rev-vdW-DF2 single point of a molecule in our DFT code, with a search for lower electronic states (11 atoms): 13 s on 8 vCPUs (AMD EPYC).", "RPBE single point of a molecule in our DFT code, with a search for lower electronic states (11 atoms): 7 s on 8 vCPUs (AMD EPYC).", "HSE06-D3(BJ) single point of a molecule in our DFT code, with a search for lower electronic states (11 atoms): 15 s on 8 vCPUs (AMD EPYC).", "ωB97M-V single point of a molecule in our DFT code, with a search for lower electronic states (11 atoms): 43 s on 8 vCPUs (AMD EPYC).", "HSE06-D3(BJ) single point in our DFT code, with a search for lower electronic states (110 atoms): 262 s on 16 vCPUs (AMD EPYC).", "ωB97M-V single point in our DFT code, with a search for lower electronic states (110 atoms): 1,570 s on 16 vCPUs (AMD EPYC).", "rev-vdW-DF2 single points on 3 structures in our DFT code, with a search for lower electronic states (121 atoms): 186 s on 16 vCPUs (AMD EPYC).", "RPBE single points on 3 structures in our DFT code, with a search for lower electronic states (121 atoms): 235 s on 16 vCPUs (AMD EPYC 9755).", "HSE06-D3(BJ) single points on 3 structures in our DFT code, with a search for lower electronic states (121 atoms): 881 s on 16 vCPUs (AMD EPYC).", "ωB97M-V single points on 3 structures in our DFT code, with a search for lower electronic states (121 atoms): 9,395 s on 16 vCPUs (Intel Xeon).", "r²SCAN+rVV10 force constants by finite differences in our DFT code, 4 runs (110 to 121 atoms): 519 to 1,733 s each on 16 vCPUs (AMD EPYC, AMD EPYC 9755, Intel Xeon, Intel Xeon 6975P-C).", "r²SCAN+rVV10 force constants by finite differences in our DFT code (11 atoms): 82 s on 8 vCPUs (AMD EPYC)."]}